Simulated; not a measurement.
{"material": "amorphous Ta₅₃La₂₉Pb₁₈ oxide", "family": "optical oxide films and glasses", "design": {"base": "Ta", "second": "Pb", "second_percent": 18, "third": "La", "third_percent": 29, "fourth": null, "fourth_percent": 0}, "nominal_atomic_percent": {"La": 9.86, "O": 65.99, "Pb": 6.12, "Ta": 18.03}, "method": "One cell of this glass, which learned potentials quenched from the melt and DFT then relaxed. One cell's values scatter about the glass's. Springs kept the hot anions from pairing. So fast a quench leaves more disorder than a real glass has, and the composition may really crystallise or unmix. VASP then calculated the cells in r²SCAN+rVV10 at one k-point, without spin. A cell counts as relaxed if no force is over 0.15 eV/Å. A learned potential proposes how the ions follow a strain or a field, and directions in which it slides are pinned. That can leave one cell's modulus a fifth too high. The moduli are Voigt's averages, an upper bound. Neighbours are counted within 1.32 times the cation's usual distance to its three nearest anions, and their means are over the cations. The mean bond length averages each kind of bond's median. The formation energy is from the elements' crystals and molecules, whose runs had their own cutoff and k-meshes, with no correction. The electrons' responses are plain r²SCAN's. The spectrum is of independent electrons on a finer mesh, with the empty bands raised by HSE06's shift. Tauc's line is fitted where α is 30,000 to 200,000 per cm, and no gap is given where it ends well below the cells' lowest transitions. The index is at 633 nm, from ε∞ in a finite field, with that spectrum's dispersion.", "check_against_measurements": {"summary": "Against measurements on dense films and bulk glasses of oxides and oxynitrides, this method's mean error, and its root-mean-square error in a change, were: density 1% low and 5% (45 cases); Young's modulus 18% low and 21% (29 cases); index 1% high and 3% (34 cases); dielectric constant κ 3% low and 37% (76 cases); Tauc gap 13% low and 23% (31 cases, and 1 with no value). Over amorphous materials of all sorts, they were 1% high and 2% for 50 bond lengths, and 1% high and 13% for 53 coordination numbers. No formation energy or thermal conductivity was compared.", "properties": {"density": {"bar": "met", "least_change_taken_as_resolved": "12%"}, "Young's modulus": {"bar": "missed, with an error in a change of 21% (23% among films), against a bar of 11% and 64% for predicting no change", "least_change_taken_as_resolved": "26%"}, "refractive index": {"bar": "missed, with an error in a change of 4.1% among films, against a bar of 3.5% and 19% for predicting no change", "least_change_taken_as_resolved": "7%"}, "dielectric constant κ": {"bar": "missed, with an error in a change of 37% (45% among films), against a bar of 15% and 90% for predicting no change", "least_change_taken_as_resolved": "57%"}, "Tauc gap": {"bar": "missed, with an error in a change of 23%, against a bar of 9% and 39% for predicting no change", "least_change_taken_as_resolved": "26%"}, "mean bond length": {"bar": "missed, with an error in a change of 2.7% among films, against a bar of 2% and 22% for predicting no change", "least_change_taken_as_resolved": "4%"}, "mean coordination number": {"bar": "missed, with an error in a change of 13% (15% among films), against a bar of 10% and 69% for predicting no change", "least_change_taken_as_resolved": "17%"}}}, "atoms_in_the_cell": {"La": 10, "O": 66, "Pb": 6, "Ta": 18}, "density_g_per_cm3": 7.638, "youngs_modulus_gpa": 80.007, "mean_coordination": 6.118, "mean_bond_length_angstrom": 2.238, "formation_energy_ev_per_atom": -3.091, "bulk_modulus_gpa": 64.751, "shear_modulus_gpa": 30.913, "failures": [], "structure_from_the_learned_potential": {"cubic_cell_side_angstrom": 11.536, "positions_angstrom": {"La": [[7.001, 8.621, 10.466], [0.086, 2.278, 4.247], [0.124, 9.575, 9.964], [4.357, 0.698, 9.778], [6.14, 7.783, 6.587], [0.056, 1.59, 8.899], [9.591, 2.631, 0.74], [6.134, 3.777, 4.611], [2.203, 4.204, 10.106], [3.128, 5.954, 5.794]], "O": [[2.278, 0.372, 1.513], [0.318, 0.274, 10.971], [3.605, 8.49, 6.365], [10.925, 11.039, 8.08], [6.974, 6.777, 0.453], [10.097, 0.395, 5.266], [0.991, 6.174, 6.907], [7.861, 1.994, 5.259], [10.916, 7.893, 11.349], [9.349, 1.871, 3.061], [7.182, 5.587, 3.08], [4.728, 3.659, 2.747], [5.354, 1.397, 5.101], [2.962, 9.163, 3.059], [0.197, 3.07, 10.997], [9.92, 6.299, 7.016], [4.953, 8.913, 8.816], [9.643, 4.138, 8.275], [7.649, 7.481, 8.469], [0.084, 1.895, 1.86], [7.143, 11.105, 5.45], [6.917, 0.378, 2.931], [1.498, 7.731, 4.893], [2.023, 9.173, 0.425], [10.434, 9.252, 5.577], [6.83, 9.646, 1.019], [7.985, 0.456, 8.149], [5.22, 6.355, 4.958], [4.587, 6.096, 7.806], [7.927, 7.809, 5.003], [2.218, 7.97, 9.295], [3.01, 5.708, 3.239], [0.188, 5.53, 9.414], [5.367, 1.501, 0.305], [1.151, 3.526, 8.056], [9.123, 10.063, 10.205], [5.242, 0.392, 7.599], [11.027, 8.245, 8.165], [7.185, 5.379, 6.83], [10.077, 5.267, 1.072], [1.336, 5.944, 0.175], [7.723, 4.036, 0.981], [9.004, 10.241, 3.495], [2.535, 3.236, 1.005], [11.027, 3.956, 5.842], [3.707, 10.922, 5.131], [6.524, 11.121, 10.338], [9.526, 1.647, 10.074], [0.8, 1.066, 6.443], [4.423, 10.471, 0.099], [1.281, 9.458, 6.743], [0.836, 4.302, 3.133], [2.333, 1.842, 10.23], [4.768, 11.053, 2.471], [9.071, 7.46, 2.412], [4.374, 3.467, 9.161], [1.03, 10.688, 4.526], [2.523, 2.596, 4.184], [4.439, 3.971, 6.243], [8.03, 0.702, 0.461], [10.575, 6.974, 4.616], [6.509, 2.843, 7.325], [5.647, 9.211, 4.436], [6.849, 4.817, 9.331], [9.217, 6.057, 10.185], [2.672, 10.747, 8.791]], "Pb": [[5.492, 3.703, 0.507], [5.359, 7.327, 3.031], [3.37, 1.687, 6.231], [9.137, 5.233, 5.143], [3.041, 7.36, 11.293], [0.745, 6.545, 2.819]], "Ta": [[8.148, 5.872, 1.514], [11.406, 7.736, 6.471], [3.139, 10.314, 1.469], [8.35, 0.177, 10.048], [9.283, 8.446, 4.022], [6.79, 1.062, 6.802], [11.434, 10.969, 6.277], [8.538, 0.575, 4.086], [8.319, 5.69, 8.51], [6.304, 11.407, 1.01], [2.753, 3.851, 2.797], [10.968, 6.113, 11.084], [5.47, 11.059, 4.291], [5.454, 4.411, 7.964], [1.215, 1.643, 0.395], [11.31, 4.745, 7.565], [2.377, 9.47, 4.89], [3.227, 9.092, 8.198]]}}, "structure_relaxed_by_dft": {"cubic_cell_side_angstrom": 11.473, "positions_angstrom": {"La": [[6.919, 8.581, 10.416], [0.105, 2.261, 4.217], [0.104, 9.506, 9.964], [4.321, 0.696, 9.685], [6.126, 7.743, 6.556], [0.016, 1.61, 8.844], [9.527, 2.632, 0.739], [6.11, 3.756, 4.59], [2.232, 4.178, 10.012], [3.114, 5.92, 5.746]], "O": [[2.245, 0.387, 1.516], [0.274, 0.296, 10.925], [3.591, 8.426, 6.312], [10.865, 10.981, 8.045], [6.877, 6.74, 0.426], [10.04, 0.427, 5.247], [1.007, 6.155, 6.872], [7.82, 2.012, 5.25], [10.875, 7.756, 11.317], [9.296, 1.924, 3.053], [7.158, 5.553, 3.027], [4.733, 3.663, 2.723], [5.321, 1.397, 5.097], [2.945, 9.071, 3.024], [0.19, 3.118, 10.937], [9.863, 6.267, 6.975], [4.921, 8.863, 8.779], [9.606, 4.086, 8.21], [7.648, 7.416, 8.46], [0.094, 1.943, 1.861], [7.124, 11.052, 5.39], [6.851, 0.418, 2.91], [1.462, 7.681, 4.864], [1.97, 9.123, 0.413], [10.354, 9.215, 5.546], [6.773, 9.596, 1.044], [7.976, 0.413, 8.108], [5.234, 6.29, 4.949], [4.506, 6.054, 7.823], [7.859, 7.803, 4.92], [2.201, 7.898, 9.257], [3.05, 5.721, 3.191], [0.199, 5.48, 9.348], [5.327, 1.518, 0.285], [1.201, 3.507, 7.951], [9.079, 9.973, 10.191], [5.229, 0.297, 7.537], [10.974, 8.221, 8.122], [7.114, 5.318, 6.843], [10.042, 5.186, 1.147], [1.402, 5.859, 0.183], [7.649, 4.008, 0.927], [8.989, 10.236, 3.424], [2.548, 3.211, 0.981], [10.974, 3.934, 5.776], [3.644, 10.906, 5.103], [6.485, 11.075, 10.282], [9.439, 1.686, 10.013], [0.82, 1.068, 6.392], [4.388, 10.417, 0.082], [1.297, 9.419, 6.697], [0.876, 4.33, 3.148], [2.283, 1.829, 10.142], [4.71, 11.011, 2.451], [9.004, 7.438, 2.34], [4.361, 3.391, 9.137], [0.995, 10.618, 4.469], [2.543, 2.584, 4.164], [4.407, 3.95, 6.228], [8.007, 0.676, 0.484], [10.496, 6.942, 4.563], [6.459, 2.792, 7.352], [5.562, 9.179, 4.44], [6.787, 4.781, 9.341], [9.158, 5.892, 10.221], [2.62, 10.677, 8.773]], "Pb": [[5.439, 3.735, 0.449], [5.327, 7.276, 2.994], [3.326, 1.69, 6.256], [9.1, 5.19, 5.072], [3.074, 7.33, 11.241], [0.771, 6.569, 2.775]], "Ta": [[8.107, 5.841, 1.45], [11.325, 7.69, 6.423], [3.1, 10.257, 1.45], [8.322, 0.165, 10.024], [9.233, 8.43, 3.945], [6.776, 1.035, 6.78], [11.372, 10.906, 6.237], [8.496, 0.594, 4.056], [8.282, 5.609, 8.514], [6.241, 11.362, 1.005], [2.764, 3.845, 2.774], [10.955, 5.977, 11.065], [5.424, 11.031, 4.265], [5.422, 4.386, 7.939], [1.215, 1.658, 0.393], [11.278, 4.723, 7.505], [2.372, 9.424, 4.845], [3.186, 9.03, 8.146]]}}, "run_times": ["melt and quench on the learned potential PET-MAD-S 1.6 (with VASP's single points, to correct its pressure), 6 runs (100 atoms): 7,825 to 8,417 s each on 4 vCPUs (AMD EPYC).", "r²SCAN+rVV10 relaxation in VASP, 6 runs (100 atoms): 715 to 7,892 s each on 16 vCPUs (AMD EPYC, Intel Xeon).", "r²SCAN response to a field in VASP, 4 runs (100 atoms): 3,081 to 5,934 s each on 16 vCPUs (AMD EPYC, Intel Xeon).", "r²SCAN response to a field in VASP (again, by damped steps, as the Born charges had missed their sum rule), 2 runs (100 atoms): 2,311 to 3,786 s each on 16 vCPUs (AMD EPYC, Intel Xeon).", "r²SCAN+rVV10 force constants in VASP, 4 runs (100 atoms): 893 to 1,730 s each on 16 vCPUs (AMD EPYC, Intel Xeon).", "r²SCAN+rVV10 elastic constants in VASP, 6 runs (100 atoms): 1,178 to 6,202 s each on 16 vCPUs (AMD EPYC, Intel Xeon).", "HSE06 levels in VASP, 4 runs (100 atoms): 517 to 595 s each on 16 vCPUs (AMD EPYC).", "r²SCAN optical spectrum in VASP, 4 runs (100 atoms): 801 to 1,783 s each on 16 vCPUs (AMD EPYC, Intel Xeon).", "r²SCAN response to a field in VASP (again, by damped steps, as the Born charges had missed their sum rule), with no result: 6,379 s on 16 vCPUs (AMD EPYC)."]}